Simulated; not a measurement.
{"material": "amorphous Ta₀.₆Al₀.₄O₁.₈N₀.₂ on GaN", "family": "amorphous insulators on GaN and silicon carbide", "design": {"channel": "GaN", "host": "Ta", "guest": "Al", "share": 0.4, "nitrogen": 0.1}, "what": "band alignment of amorphous Ta₀.₆Al₀.₄O₁.₈N₀.₂ on GaN(0001)", "method": "The line-up is the mean of 10 stacks in r²SCAN, and the insulator's edges are the median of 6 vibrating cells in dielectric-dependent PBE0. All were quenched with the learned potential PET-MAD. The channel's edges are HSE06's, with spin–orbit coupling. The code is our DFT code, but for the channel's lattice and spin–orbit shift and the permittivity, which are VASP's. The interfaces are abrupt, with no interlayer. A stack has a gap if r²SCAN gives it over 0.3 eV at its one k-point. The others are averaged in, and the barriers are unsound if they are the majority. The optical permittivity is from r²SCAN in VASP.", "check_against_measurements": {"summary": "Barriers for holes were compared with 18 photoemission values from three groups, mostly of simple oxides on GaN. A change of insulator within one group's values was 0.63 eV off, against 1.03 eV for predicting no change, but among the metal oxides alone it was hardly better than predicting no change. Barriers for electrons failed the same check (1.6 eV off, no better than no change), and oxynitrides, the interface's own dipole and the other properties are unchecked.", "properties": {"barrier for holes": {"bar": "missed, with an error in a change of 0.63 eV, where 0.5 was allowed and predicting no change gives 1.03", "least_change_taken_as_resolved": "0.65 eV"}}, "failed": {"barrier for electrons": "an error in a change of 1.63 eV, against a bar of 0.50 and 1.60 for predicting no change"}}, "known_limit": "Against 12 measured cases on GaN and SiC, ten of this method's conduction edges were within about 0.8 eV, as often high as low. MgO's was about 3 eV too low, and that of an oxide of Al and Ti 1.5 eV too high. So a change in the barrier for electrons between insulators was no better than predicting none.", "caveats": ["By our own rule, a cell is partly crystallised if its cations' strongest Bragg peak is over half a perfect crystal's. Glassy ones have 0.15 to 0.4 of it, and some lie between.", "The hybrid's gaps of these glasses can miss those of real films by about 2 eV either way. Silica's is 9.9 eV against a measured 8.9 (Afanas'ev and Stesmans, 2000), and MgO's barriers on GaN are 2.3 eV for holes and 0.1 for electrons, against a measured 1.2 and 2.8 (Supardan and colleagues, 2019)."], "against_photoemission": "This very pair wasn't compared. In the check's Ta₂O₅ on GaN, the insulator's conduction edge over the channel's valence edge is 0.78 eV above one group's measured value, and the barrier for holes is 0.44 eV above one group's measured value. Nitrogen moves the valence edge, and this design may miss by another amount.", "percent_of_stacks_with_a_gap": 90.0, "channel_gap_ev": 3.154, "values": {"electron_barrier_ev": 1.331, "hole_barrier_ev": 0.972, "insulator_gap_ev": 5.457, "density_g_cm3": 5.786, "optical_permittivity": 3.58}, "standard_errors_of_sampling": {"electron_barrier_ev": 0.146, "hole_barrier_ev": 0.163, "insulator_gap_ev": 0.148, "density_g_cm3": 0.084, "optical_permittivity": 0.052}, "partly_crystallised_but_counted_with_the_rest": {"stacks": "0 of 10", "cells_of_the_glass": "0 of 6"}, "definitions": "The barrier for holes is the channel's valence edge less the insulator's, and that for electrons is the insulator's conduction edge less the channel's. By our own rule, the glass's valence edge passes over one filled level for every 20 anions, which in oxides usually puts it 0.2 to 0.7 eV under the highest, and with nitrogen can put it further. Its conduction edge passes over up to as many empty levels that are spread over fewer than ten atoms.", "run_times": ["r²SCAN and HSE06 on the channel's crystal in our DFT code (4 atoms): 11 s on 16 vCPUs (Intel Xeon).", "melt, quench and vibrations of the glass with PET-MAD, 6 runs (105 atoms): 2,579 to 3,092 s each on 4 vCPUs (AMD EPYC).", "r²SCAN relaxation of the glass in our DFT code, 6 runs (105 atoms): 155 to 717 s each on 16 vCPUs (AMD EPYC, Intel Xeon).", "levels of the glass in our DFT code, once with HSE06 and twice with dielectric-dependent PBE0, 6 runs (105 atoms): 257 to 639 s each on 16 vCPUs (AMD EPYC, Intel Xeon).", "melt and quench of the insulator on the channel with PET-MAD, 10 runs (291 atoms): 627 to 2,263 s each on 16 vCPUs (AMD EPYC, Intel Xeon).", "r²SCAN relaxation of the stack in our DFT code, 10 runs (381 atoms): 380 to 1,365 s each on 16 vCPUs (AMD EPYC, Intel Xeon)."]}